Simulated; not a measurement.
{"material": "amorphous Hf₃₈Zr₂₉La₂₁Al₁₂ oxide", "nominal_atomic_percent": {"Al": 4.23, "Hf": 13.4, "La": 7.41, "O": 64.73, "Zr": 10.23}, "how_its_cells_were_made": "The learned potential PET-MAD-S 1.6 cooled 6 melts of about 101 atoms (starting temperature 4300 to 4500 K) at 94 to 99 K/ps, with its pressure corrected to DFT's, to 45% of their starting temperature, and then to 300 K in a few ps. VASP, in r²SCAN+rVV10 without spin, then relaxed each glass's atoms and volume at 0 K. Springs kept the hot anions from pairing. So fast a quench leaves more disorder than a real glass has, and the composition may really crystallise or unmix.", "cell": "Number 2 of 6. One cell's values scatter about the glass's.", "atoms_in_the_cell": {"Al": 5, "Hf": 14, "La": 7, "O": 66, "Zr": 10}, "structure": {"method": "A learned potential's quench, last relaxed in r²SCAN+rVV10 by our DFT code.", "cubic_cell_side_angstrom": 11.007, "positions_angstrom": {"Al": [[10.01, 6.62, 6.76], [1.97, 10.31, 5.12], [9.31, 0.48, 7.62], [7.5, 10.23, 3.52], [7.7, 5.2, 7.95]], "Hf": [[10.9, 10.1, 2.65], [6.22, 0.31, 9.3], [1.32, 5.19, 2.29], [7.66, 8.72, 0.65], [6.95, 7.05, 5.1], [5.54, 3.94, 9.63], [10.29, 10.14, 10.43], [8.15, 8.52, 8.49], [1.46, 4.6, 5.63], [8.07, 3.94, 2.93], [10.54, 3.47, 7.49], [9.52, 6.81, 3.11], [9.53, 9.18, 5.36], [8.43, 2.57, 10.17]], "La": [[2.19, 3.73, 9.98], [5.05, 9.88, 6.25], [7.09, 2.27, 6.3], [4.8, 5.84, 1.33], [1.76, 7.99, 7.98], [9.74, 5.98, 10.63], [4.61, 9.69, 2.43]], "O": [[2.84, 6.0, 6.35], [5.39, 0.98, 7.56], [1.06, 10.1, 9.3], [4.24, 3.84, 0.1], [5.11, 5.69, 5.18], [8.43, 2.52, 4.24], [0.16, 6.86, 1.65], [7.99, 8.51, 3.88], [0.86, 6.9, 9.86], [2.53, 5.83, 0.76], [7.07, 7.62, 9.92], [6.4, 2.14, 10.24], [9.22, 6.78, 5.24], [7.87, 8.63, 6.42], [6.25, 4.17, 7.68], [0.94, 9.71, 0.85], [9.46, 8.3, 10.23], [4.07, 1.86, 3.11], [2.99, 1.52, 9.01], [4.61, 10.37, 9.9], [1.6, 3.34, 7.53], [2.97, 0.35, 6.14], [10.73, 8.23, 6.77], [9.56, 10.04, 8.44], [2.75, 3.18, 5.22], [4.23, 7.74, 7.76], [6.06, 3.95, 2.7], [8.97, 6.52, 8.21], [9.18, 10.77, 3.7], [7.62, 5.79, 3.67], [8.72, 3.15, 1.13], [5.22, 8.11, 4.48], [10.12, 3.51, 9.43], [3.95, 3.95, 8.28], [9.86, 1.16, 10.8], [5.52, 8.11, 0.79], [5.05, 5.99, 9.6], [1.51, 3.22, 2.46], [3.14, 7.75, 2.52], [7.64, 4.52, 9.74], [9.47, 9.73, 1.31], [0.23, 10.61, 5.18], [10.92, 3.28, 5.28], [10.53, 1.53, 7.05], [6.84, 10.09, 1.93], [0.21, 5.44, 7.08], [2.67, 8.73, 5.48], [8.71, 4.11, 6.95], [1.23, 5.99, 4.19], [8.4, 6.96, 1.42], [2.11, 10.57, 3.37], [6.69, 6.49, 7.09], [10.65, 8.46, 3.73], [6.29, 9.44, 8.26], [9.97, 4.83, 2.84], [3.07, 8.46, 10.21], [7.69, 10.24, 10.24], [0.06, 1.21, 2.82], [8.71, 0.19, 6.02], [5.04, 2.8, 5.74], [3.41, 5.16, 3.2], [1.48, 1.66, 0.32], [8.09, 1.42, 8.45], [0.35, 4.34, 0.54], [3.44, 0.14, 1.08], [6.17, 10.79, 4.5]], "Zr": [[3.41, 2.16, 7.01], [3.39, 7.0, 4.45], [2.39, 1.33, 2.33], [1.72, 7.71, 0.5], [10.15, 1.42, 4.86], [4.49, 3.57, 3.99], [4.72, 5.72, 7.27], [2.63, 10.99, 10.24], [10.81, 2.53, 1.18], [5.09, 8.18, 9.61]]}}, "density": {"method": "The volume that VASP's r²SCAN+rVV10 gave after the learned potential's quench.", "known_error": "It was 4% from the measured density (root mean square) in 45 oxide glasses and dense films.", "g_per_cm3": 6.94}, "thermal_conductivity": {"method": "Calculated by the harmonic theory of Allen and Feldman, in r²SCAN+rVV10 without spin, by our plane-wave PAW DFT code. That relaxed the cell's atoms again at its volume, to 0.003 eV/Å, and found its force constants by perturbation theory, at 500 eV and Γ. They were interpolated to 4×4×4 wavevectors, with the long-ranged forces of the Born charges. A mode's diffusivity sums its couplings to the others by the heat flux, and we gave that sum's delta function a Gaussian's standard deviation of 1.1 meV, which is four spacings of the lower half of the modes. The modes have Bose–Einstein statistics, and the structure is frozen at every temperature. Anharmonicity, the long free paths of sound waves, any electrons' heat and a film's interfaces are left out.", "known_error": "It usually reads low, and it failed its check on films. For about 55 bulk oxide glasses at room temperature, it gave a median 0.8 of the measured value, and 0.65 to 1.1 for eight in ten. About a quarter of those were measured as diffusivities, which we multiplied by our own heat capacities. For 19 oxide and nitride films the median was 0.8 too, but that range was 0.5 to 1.6, and it predicted the changes between one laboratory's films no better than assuming none. In–Zn and In–Ga–Zn oxides read 0.45 to 0.75, and no oxide of Hf or Zr could be checked. Other temperatures are nearly unchecked, and the cold values can be much lower still, as Si₃N₄'s was at 100 K.", "at_300_k_w_per_m_k": 0.814, "along_x_y_and_z_at_300_k_w_per_m_k": [0.865, 0.795, 0.782], "by_temperature_w_per_m_k": {"100 K": 0.383, "150 K": 0.545, "200 K": 0.666, "250 K": 0.753, "300 K": 0.814, "400 K": 0.889, "500 K": 0.93, "600 K": 0.954}}, "dielectric_response": {"method": "Perturbation theory in r²SCAN+rVV10 by our DFT code, on a shifted 2×2×2 mesh, with the ions' part from the harmonic modes at Γ. One soft mode can dominate that part in a cell.", "known_error": "These weren't themselves checked against measurements. In 356 oxide cells both constants were a median 2% above those of a method in VASP, whose static constant erred by about 25% against measured oxides. That one was 1.6 to 1.8 times too high for five of nine films with much La or Zr, and only 0.4 to 0.6 of the four highest measured constants, those of Nb₂O₅, SrTa₂O₆, LaLuO₃ and a bismuth borate.", "electronic_dielectric_constant": 4.23, "static_dielectric_constant": 20.4, "mean_born_charges_e": {"Al": 2.85, "Hf": 4.85, "La": 4.18, "O": -2.45, "Zr": 5.03}}, "run_times": ["r²SCAN+rVV10 relaxation, perturbation theory with a field and Allen–Feldman sums in our DFT code (102 atoms): 714 s on 16 vCPUs (AMD EPYC)."]}